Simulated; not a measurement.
{"material": "amorphous Ti₉₀Si₁₀ oxide", "nominal_atomic_percent": {"O": 66.67, "Si": 3.33, "Ti": 30.0}, "how_its_cells_were_made": "The learned potential PET-MAD-S 1.6 cooled 6 melts of about 100 atoms (starting temperature 2800 to 3300 K) at 62 to 73 K/ps, with its pressure corrected to DFT's, to 45% of their starting temperature, and then to 300 K in a few ps. VASP, in r²SCAN+rVV10 without spin, then relaxed each glass's atoms and volume at 0 K. Springs kept the hot anions from pairing. So fast a quench leaves more disorder than a real glass has, and the composition may really crystallise or unmix.", "cell": "Number 1 of 6. One cell's values scatter about the glass's.", "atoms_in_the_cell": {"O": 66, "Si": 3, "Ti": 30}, "structure": {"method": "A learned potential's quench, last relaxed in r²SCAN+rVV10 by our DFT code.", "cubic_cell_side_angstrom": 10.336, "positions_angstrom": {"O": [[6.35, 1.58, 4.98], [2.81, 5.86, 8.99], [6.86, 3.96, 5.69], [8.77, 3.12, 7.07], [9.35, 10.33, 8.96], [0.81, 2.8, 5.44], [5.43, 6.79, 7.99], [5.79, 3.37, 0.75], [0.06, 0.54, 6.47], [7.53, 8.45, 7.86], [4.44, 0.66, 9.87], [8.44, 7.11, 2.46], [3.5, 8.86, 2.19], [9.03, 1.08, 1.32], [8.12, 6.07, 4.61], [7.14, 6.9, 10.29], [0.46, 4.87, 8.41], [2.56, 6.12, 6.43], [3.39, 2.94, 9.76], [10.19, 5.77, 6.03], [8.97, 3.7, 4.22], [3.38, 3.95, 1.85], [6.91, 4.7, 2.62], [7.91, 9.59, 2.98], [4.01, 8.55, 9.95], [4.56, 6.17, 3.4], [1.48, 8.35, 0.64], [7.91, 5.75, 7.55], [5.65, 9.94, 7.86], [9.11, 3.73, 1.44], [5.93, 8.27, 2.15], [1.87, 9.92, 8.98], [1.11, 3.8, 0.37], [6.97, 1.66, 9.69], [5.41, 2.22, 7.63], [4.62, 6.04, 0.72], [2.01, 6.23, 1.49], [0.14, 5.64, 2.85], [7.8, 4.31, 9.74], [5.07, 3.27, 3.49], [7.29, 1.97, 2.64], [3.23, 7.64, 4.64], [6.69, 9.61, 0.16], [9.36, 8.6, 0.59], [6.19, 8.07, 5.07], [2.39, 4.99, 4.12], [1.22, 2.25, 8.06], [4.43, 9.84, 4.54], [3.33, 2.04, 4.81], [4.68, 5.43, 5.78], [0.4, 8.55, 3.01], [1.8, 10.22, 4.19], [1.26, 8.53, 6.07], [3.84, 8.52, 7.12], [5.34, 4.46, 8.67], [8.95, 8.67, 5.3], [7.89, 0.86, 7.26], [9.51, 1.13, 3.96], [0.79, 2.89, 2.81], [4.79, 0.74, 2.19], [1.32, 0.71, 1.31], [0.28, 7.68, 8.42], [9.8, 6.11, 0.34], [3.05, 3.71, 7.25], [9.62, 2.46, 9.67], [3.01, 0.52, 6.86]], "Si": [[10.23, 2.64, 4.15], [8.39, 0.76, 2.78], [3.43, 5.99, 4.85]], "Ti": [[3.16, 6.92, 0.14], [2.34, 2.26, 6.34], [0.23, 2.16, 1.0], [5.91, 8.31, 7.02], [4.72, 1.32, 3.96], [8.71, 5.3, 2.95], [7.39, 10.08, 8.7], [9.69, 1.58, 7.85], [4.97, 4.76, 2.02], [0.23, 7.22, 1.62], [2.01, 3.68, 8.92], [1.77, 9.61, 2.37], [4.89, 9.77, 0.92], [1.82, 4.59, 2.45], [6.75, 5.7, 8.96], [4.14, 5.41, 7.5], [7.85, 7.94, 4.19], [3.61, 9.91, 8.51], [0.93, 6.37, 7.28], [6.76, 3.33, 3.94], [2.96, 9.3, 5.69], [8.6, 4.84, 6.18], [0.34, 9.06, 9.51], [6.86, 2.28, 6.65], [9.69, 4.53, 9.93], [0.19, 9.65, 5.17], [4.74, 8.13, 3.51], [7.61, 8.21, 1.04], [7.59, 2.76, 0.66], [5.14, 2.54, 9.48]]}}, "density": {"method": "The volume that VASP's r²SCAN+rVV10 gave after the learned potential's quench.", "known_error": "It was 4% from the measured density (root mean square) in 45 oxide glasses and dense films.", "g_per_cm3": 3.87}, "thermal_conductivity": {"method": "Calculated by the harmonic theory of Allen and Feldman, in r²SCAN+rVV10 without spin, by our plane-wave PAW DFT code. That relaxed the cell's atoms again at its volume, to 0.003 eV/Å, and found its force constants by perturbation theory, at 500 eV and Γ. They were interpolated to 4×4×4 wavevectors, with the long-ranged forces of the Born charges. A mode's diffusivity sums its couplings to the others by the heat flux, and we gave that sum's delta function a Gaussian's standard deviation of 1.3 meV, which is four spacings of the lower half of the modes. The modes have Bose–Einstein statistics, and the structure is frozen at every temperature. Anharmonicity, the long free paths of sound waves, any electrons' heat and a film's interfaces are left out.", "known_error": "It usually reads low, and it failed its check on films. For about 55 bulk oxide glasses at room temperature, it gave a median 0.8 of the measured value, and 0.65 to 1.1 for eight in ten. About a quarter of those were measured as diffusivities, which we multiplied by our own heat capacities. For 19 oxide and nitride films the median was 0.8 too, but that range was 0.5 to 1.6, and it predicted the changes between one laboratory's films no better than assuming none. In–Zn and In–Ga–Zn oxides read 0.45 to 0.75, and no oxide of Hf or Zr could be checked. Other temperatures are nearly unchecked, and the cold values can be much lower still, as Si₃N₄'s was at 100 K.", "at_300_k_w_per_m_k": 1.22, "along_x_y_and_z_at_300_k_w_per_m_k": [1.23, 1.19, 1.26], "by_temperature_w_per_m_k": {"100 K": 0.535, "150 K": 0.797, "200 K": 0.988, "250 K": 1.13, "300 K": 1.22, "400 K": 1.35, "500 K": 1.42, "600 K": 1.47}}, "dielectric_response": {"method": "Perturbation theory in r²SCAN+rVV10 by our DFT code, on a shifted 2×2×2 mesh, with the ions' part from the harmonic modes at Γ. One soft mode can dominate that part in a cell.", "known_error": "These weren't themselves checked against measurements. In 356 oxide cells both constants were a median 2% above those of a method in VASP, whose static constant erred by about 25% against measured oxides. That one was 1.6 to 1.8 times too high for five of nine films with much La or Zr, and only 0.4 to 0.6 of the four highest measured constants, those of Nb₂O₅, SrTa₂O₆, LaLuO₃ and a bismuth borate.", "electronic_dielectric_constant": 5.43, "static_dielectric_constant": 33.2, "mean_born_charges_e": {"O": -2.62, "Si": 3.97, "Ti": 5.37}}, "run_times": ["r²SCAN+rVV10 relaxation, perturbation theory with a field and Allen–Feldman sums in our DFT code (99 atoms): 483 s on 16 vCPUs (AMD EPYC)."]}